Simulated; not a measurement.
{"material": "amorphous SiO₂/largely crystalline HfO₂ with an oxide layer of 75% Sn and 25% Lu", "family": "dipole layers between amorphous silica and largely crystalline hafnia", "design": {"dopant": "Lu", "codopant": "Sn", "share": 75}, "added_cations_1e14_per_cm2": {"Lu": 1.81, "Sn": 5.44}, "method": "Learned potentials made this structure. NEP89 quenched the two films, and PET-MAD relaxed them, and then, with every mass set to 25 u, melted the middle of the stack at 5000 K, held it at 3200 K for 4.5 ps, cooled it to 1400 K in 9 ps and then to 100 K, and relaxed it. r²SCAN at 500 eV (PAW, Γ point, dipole correction) then relaxed it for up to 12 steps, towards 0.12 eV/Å. Atoms tagged 0 stayed where the potentials put them, and those tagged 2 moved as one body. The undoped stacks' and crystalline oxides' values were calculated beforehand in the DFT code, with the same PAW files. A threshold shift is the vacuum step of a blank, which is the same stack with a layer of HfO₂, less this stack's.", "check_against_measurements": "This method missed its check: for six elements, differences between mean shifts were 0.32 V off, where 0.25 was allowed and predicting no change gives 0.44. That supports a large change's direction, and not its size. The other quantities are unchecked. No measured shift was compared for Lu. No measured shift was compared for Sn.", "limits": "There is no silicon channel, gate metal or fixed charge, and the layer was put at the interface by hand. The potentials have no explicit long-range electrostatics. PET-MAD's energies favour large dipoles more than r²SCAN's do, so it probably exaggerates differences between layers. The slab's free faces can set its gap. The melt's height is fixed by an assumed volume for each oxide, which the added thickness mostly repeats.", "note": "This is one small glass. Its step scatters from glass to glass by 0.6 to 1.2 V, depending on the layer, so only the mean of many is a prediction. A state's shares are as the DFT code divides it among the atoms, and another division would give other shares.", "zero_of_the_shifts": "The blank only adds HfO₂ to HfO₂, which should shift nothing, yet its vacuum step lies 0.26 ± 0.05 V from that of the stack with no layer, for an unknown cause. So the zero of these shifts is unsure by about that much, and those from the blank were mostly more negative than the measured ones. This layer's mean shift is negative from the blank and positive from the stack with no layer, so the calculation doesn't show which way it moves a threshold.", "threshold_shift_of_all_cells_V": {"mean": -0.09, "standard_error": 0.071, "cells": 122, "mean_from_the_stack_with_no_layer": 0.162}, "r2SCAN": {"vacuum_step_hafnia_less_silica_eV": -1.356, "slab_gap_eV": 0.354, "highest_filled_state_shares": {"O": 0.93, "Si": 0.0, "Hf": 0.01, "Sn": 0.02, "Lu": 0.03}, "lowest_empty_state_shares": {"O": 0.47, "Si": 0.03, "Hf": 0.0, "Sn": 0.49, "Lu": 0.0}, "threshold_shift_V": -0.588, "largest_force_left_eV_per_angstrom": 0.156, "dopants": {"Lu": {"effective_coordination_number": 5.52, "oxygen_bond_angstrom": 2.236, "share_of_its_oxygens_on_Si": 0.23, "share_of_its_oxygens_on_Hf": 0.46}, "Sn": {"effective_coordination_number": 4.41, "oxygen_bond_angstrom": 1.994, "share_of_its_oxygens_on_Si": 0.61, "share_of_its_oxygens_on_Hf": 0.26}}, "Si_O_Si_bridges": 38, "oxygens_on_one_Si": 20, "O_O_bonds": 0}, "structure_from_the_learned_potentials": {"cell_angstrom": [10.5, 10.5, 30.0], "elements": "O O O O O Si Si O Si Si Si Si O O O O O O Si O O O Si O Si Si O Si Si O O O O O O Si O O O O Si O O O O Si Si Si O O O Si Si Si O O O O O O O Si O O O Si O O Si Si O O Hf Hf O Hf Hf O Hf O O O O O Hf O O O O Hf O O Hf Hf Hf Hf Hf O Hf O O Hf Hf O O O O O O O O Hf O O Hf O Hf O O O O O Hf O O Hf O O O O O Hf O O O O Hf O Hf O O O Hf O Sn O O Sn O Sn O O O O O Sn O O O Sn O O O Lu Lu Sn O", "tags": "11100010101011010011110001001100010111001110101101010011110111000111000021212112221112111112212111112221211122222222222121111112212221112112122211111111111111111111111", "positions_angstrom": [[7.397, 0.418, 10.275], [1.107, 7.901, 9.886], [5.822, 8.165, 13.542], [3.056, 2.138, 5.608], [9.836, 2.84, 7.9], [6.588, 8.017, 8.857], [6.925, 7.026, 13.754], [6.633, 6.939, 7.653], [2.696, 8.229, 9.667], [5.746, 5.693, 7.165], [6.396, 3.496, 11.439], [9.728, 3.36, 6.346], [9.577, 9.552, 10.71], [4.093, 4.524, 14.772], [7.892, 8.933, 8.702], [2.809, 1.26, 11.486], [4.562, 0.267, 6.775], [6.863, 2.815, 7.84], [7.733, 6.368, 10.978], [4.079, 6.04, 12.325], [7.345, 2.343, 12.013], [6.559, 7.254, 10.275], [1.737, 2.535, 6.441], [1.404, 1.349, 7.517], [3.181, 6.99, 7.02], [0.247, 6.538, 10.128], [0.522, 5.616, 8.85], [4.098, 9.515, 7.642], [5.278, 1.183, 17.5], [9.731, 1.68, 16.829], [2.936, 9.624, 8.793], [5.341, 8.984, 8.531], [10.031, 4.957, 6.471], [0.443, 0.851, 12.593], [1.696, 6.51, 6.619], [1.216, 1.719, 11.478], [3.42, 8.402, 11.092], [3.386, 9.857, 13.414], [3.284, 7.019, 8.655], [5.412, 4.876, 8.526], [3.874, 0.786, 12.603], [0.63, 1.558, 9.98], [7.226, 4.825, 11.046], [1.871, 3.975, 7.21], [7.033, 6.629, 19.627], [6.883, 3.196, 6.246], [0.666, 4.646, 12.556], [4.702, 4.982, 13.321], [3.531, 8.483, 6.519], [1.892, 4.86, 13.573], [0.426, 2.668, 5.485], [0.665, 2.443, 16.861], [5.512, 3.273, 8.64], [0.095, 1.511, 8.473], [9.12, 6.616, 10.204], [7.907, 6.929, 12.473], [0.776, 5.866, 11.478], [9.772, 4.658, 13.321], [6.562, 4.777, 6.116], [7.848, 10.418, 12.89], [4.243, 6.89, 19.142], [8.616, 10.09, 9.549], [9.449, 0.382, 8.375], [4.343, 6.039, 6.44], [8.344, 2.953, 5.638], [6.998, 0.755, 11.823], [5.592, 2.88, 10.171], [9.373, 9.261, 16.404], [0.892, 5.282, 7.311], [4.426, 1.811, 6.398], [4.299, 2.592, 7.822], [5.72, 2.302, 5.55], [7.418, 1.85, 24.084], [0.498, 3.172, 20.308], [2.165, 0.707, 24.504], [0.394, 8.495, 20.243], [3.917, 1.857, 24.084], [7.808, 3.883, 15.634], [5.952, 4.144, 15.809], [2.162, 5.961, 24.512], [0.415, 3.11, 22.505], [9.165, 8.4, 24.453], [2.089, 7.143, 20.569], [2.211, 1.789, 20.553], [4.041, 2.793, 20.382], [5.67, 0.707, 24.507], [5.761, 1.785, 20.582], [1.886, 1.415, 16.47], [5.674, 9.152, 20.777], [7.403, 2.808, 20.414], [9.186, 9.583, 20.916], [0.412, 5.636, 22.697], [3.913, 7.111, 24.082], [8.858, 0.494, 18.17], [9.166, 9.768, 22.975], [5.587, 5.331, 19.014], [7.565, 8.402, 20.388], [3.333, 9.336, 18.625], [8.898, 5.572, 19.221], [2.092, 4.346, 20.848], [9.163, 5.959, 24.515], [0.414, 1.853, 24.085], [5.666, 9.772, 22.979], [6.831, 0.909, 17.951], [5.665, 5.963, 24.511], [8.895, 6.358, 17.377], [7.376, 4.133, 18.894], [0.334, 4.825, 19.039], [7.418, 0.385, 22.687], [5.664, 3.149, 24.459], [9.166, 3.145, 24.467], [2.164, 9.774, 22.975], [2.162, 8.402, 24.448], [0.414, 8.362, 22.495], [7.416, 7.108, 24.084], [0.414, 0.389, 22.689], [9.165, 4.518, 22.992], [7.424, 3.108, 22.506], [5.661, 8.403, 24.454], [5.986, 8.304, 16.808], [3.916, 8.363, 22.496], [3.716, 1.697, 13.957], [2.206, 5.737, 19.129], [0.868, 7.51, 18.447], [4.613, 0.052, 16.488], [2.171, 0.519, 18.982], [0.546, 6.684, 15.438], [7.42, 8.357, 22.497], [3.914, 5.635, 22.699], [3.412, 7.258, 14.8], [3.918, 0.389, 22.691], [5.665, 4.523, 22.989], [2.167, 3.148, 24.459], [8.07, 9.086, 18.581], [4.089, 1.402, 18.683], [7.977, 7.064, 14.983], [0.413, 7.11, 24.081], [9.036, 1.77, 19.744], [3.777, 8.423, 20.347], [9.164, 0.702, 24.505], [9.157, 4.168, 20.878], [7.417, 5.635, 22.698], [2.162, 4.521, 22.988], [3.917, 3.11, 22.502], [7.835, 7.97, 16.81], [5.733, 5.574, 17.074], [5.367, 0.572, 12.034], [9.743, 9.704, 12.711], [2.121, 9.704, 20.801], [0.554, 8.249, 16.633], [3.808, 4.263, 18.986], [5.248, 2.584, 16.715], [0.324, 10.12, 18.786], [0.703, 3.897, 16.145], [9.376, 7.105, 20.402], [3.064, 0.378, 15.285], [2.742, 6.096, 17.16], [6.148, 5.564, 13.963], [2.196, 9.24, 16.134], [3.93, 7.921, 12.95], [5.205, 3.681, 12.526], [1.052, 3.286, 11.767], [1.061, 2.386, 18.481], [9.418, 5.103, 15.302], [4.014, 8.006, 16.936], [2.295, 5.57, 15.31], [5.638, 4.316, 20.877]]}, "structure_after_r2SCAN": {"cell_angstrom": [10.5, 10.5, 30.0], "elements": "O O O O O Si Si O Si Si Si Si O O O O O O Si O O O Si O Si Si O Si Si O O O O O O Si O O O O Si O O O O Si Si Si O O O Si Si Si O O O O O O O Si O O O Si O O Si Si O O Hf Hf O Hf Hf O Hf O O O O O Hf O O O O Hf O O Hf Hf Hf Hf Hf O Hf O O Hf Hf O O O O O O O O Hf O O Hf O Hf O O O O O Hf O O Hf O O O O O Hf O O O O Hf O Hf O O O Hf O Sn O O Sn O Sn O O O O O Sn O O O Sn O O O Lu Lu Sn O", "tags": "11100010101011010011110001001100010111001110101101010011110111000111000021212112221112111112212111112221211122222222222121111112212221112112122211111111111111111111111", "positions_angstrom": [[7.434, 0.423, 10.335], [1.078, 7.96, 9.797], [5.934, 8.438, 13.25], [3.056, 2.138, 5.608], [9.836, 2.84, 7.9], [6.588, 8.017, 8.857], [7.014, 7.325, 13.632], [6.633, 6.939, 7.653], [2.683, 8.24, 9.648], [5.746, 5.693, 7.165], [6.442, 3.624, 11.432], [9.728, 3.36, 6.346], [9.597, 9.576, 10.731], [4.233, 4.782, 14.813], [7.892, 8.933, 8.702], [2.797, 1.364, 11.442], [4.562, 0.267, 6.775], [6.863, 2.815, 7.84], [7.794, 6.452, 10.949], [4.184, 6.223, 12.305], [7.394, 2.431, 11.978], [6.567, 7.288, 10.282], [1.737, 2.535, 6.441], [1.404, 1.349, 7.517], [3.181, 6.99, 7.02], [0.257, 6.589, 10.08], [0.522, 5.616, 8.85], [4.098, 9.515, 7.642], [5.467, 1.996, 17.682], [9.837, 2.243, 16.886], [2.936, 9.624, 8.793], [5.341, 8.984, 8.531], [10.031, 4.957, 6.471], [0.53, 1.003, 12.692], [1.696, 6.51, 6.619], [1.263, 1.885, 11.45], [3.336, 8.476, 11.088], [3.454, 10.029, 13.421], [3.284, 7.019, 8.655], [5.412, 4.876, 8.526], [3.822, 0.918, 12.625], [0.538, 1.604, 10.033], [7.335, 4.901, 11.04], [1.871, 3.975, 7.21], [7.149, 7.5, 19.472], [6.883, 3.196, 6.246], [0.757, 4.827, 12.603], [4.801, 5.191, 13.329], [3.531, 8.483, 6.519], [2.029, 5.084, 13.547], [0.426, 2.668, 5.485], [0.786, 2.977, 16.883], [5.512, 3.273, 8.64], [0.095, 1.511, 8.473], [9.137, 6.702, 10.113], [8.043, 7.104, 12.397], [0.798, 5.978, 11.448], [9.876, 4.864, 13.382], [6.562, 4.777, 6.116], [7.734, 10.582, 12.983], [4.341, 7.666, 19.07], [8.598, 10.098, 9.521], [9.449, 0.382, 8.375], [4.343, 6.039, 6.44], [8.344, 2.953, 5.638], [6.898, 0.898, 11.797], [5.632, 2.949, 10.196], [9.707, 9.622, 15.792], [0.892, 5.282, 7.311], [4.426, 1.811, 6.398], [4.299, 2.592, 7.822], [5.72, 2.302, 5.55], [7.527, 2.765, 24.014], [0.571, 3.975, 20.276], [2.274, 1.621, 24.433], [0.522, 9.296, 20.195], [4.027, 2.772, 24.014], [7.938, 4.515, 15.806], [6.102, 4.901, 15.931], [2.272, 6.875, 24.441], [0.524, 4.025, 22.435], [9.274, 9.315, 24.383], [2.206, 7.983, 20.526], [2.293, 2.629, 20.546], [4.107, 3.62, 20.383], [5.779, 1.621, 24.437], [5.861, 2.682, 20.639], [1.991, 1.869, 16.59], [5.795, 9.979, 20.65], [7.492, 3.693, 20.385], [9.241, 10.511, 20.738], [0.522, 6.55, 22.627], [4.022, 8.025, 24.011], [9.045, 1.268, 18.435], [9.275, 10.683, 22.904], [5.719, 6.128, 18.996], [7.668, 9.257, 20.271], [3.459, 10.102, 18.514], [9.037, 6.423, 19.162], [2.197, 5.192, 20.793], [9.272, 6.873, 24.444], [0.524, 2.768, 24.014], [5.776, 10.686, 22.908], [6.986, 1.71, 18.243], [5.774, 6.877, 24.44], [9.12, 7.129, 17.245], [7.503, 4.999, 18.81], [0.44, 5.591, 18.966], [7.527, 1.3, 22.616], [5.774, 4.063, 24.388], [9.275, 4.06, 24.396], [2.274, 10.689, 22.905], [2.271, 9.316, 24.377], [0.524, 9.276, 22.424], [7.525, 8.022, 24.013], [0.524, 1.303, 22.618], [9.274, 5.432, 22.922], [7.534, 4.023, 22.435], [5.771, 9.317, 24.383], [6.176, 9.096, 16.455], [4.025, 9.277, 22.425], [3.635, 1.944, 13.882], [2.316, 6.503, 19.139], [0.972, 8.236, 18.415], [4.912, 0.987, 16.508], [2.308, 1.291, 18.985], [0.754, 7.116, 15.209], [7.529, 9.272, 22.427], [4.023, 6.549, 22.628], [3.618, 7.485, 14.772], [4.028, 1.303, 22.621], [5.774, 5.437, 22.919], [2.276, 4.062, 24.388], [8.307, 9.813, 18.341], [4.209, 2.154, 18.777], [8.032, 7.494, 14.865], [0.523, 8.024, 24.01], [9.238, 2.69, 19.866], [3.893, 9.252, 20.252], [9.273, 1.616, 24.434], [9.243, 5.094, 20.813], [7.526, 6.549, 22.627], [2.272, 5.436, 22.917], [4.026, 4.025, 22.432], [8.034, 8.706, 16.573], [5.701, 6.477, 17.004], [5.318, 0.75, 12.01], [9.565, 10.299, 12.522], [2.262, 10.54, 20.731], [0.781, 8.606, 16.498], [3.932, 5.07, 18.974], [5.497, 3.482, 17.064], [0.455, 10.877, 18.78], [0.882, 4.38, 16.071], [9.463, 7.976, 20.35], [3.26, 0.842, 15.465], [2.712, 6.677, 17.101], [6.238, 5.878, 13.915], [2.474, 9.612, 16.035], [3.998, 8.118, 12.916], [5.324, 3.876, 12.562], [1.058, 3.407, 11.827], [1.168, 3.113, 18.47], [9.542, 5.643, 15.286], [4.283, 8.376, 16.866], [2.412, 5.873, 15.294], [5.793, 5.205, 20.822]]}, "run_times": ["melt and quench of 2 cells with the learned potential PET-MAD, 64 runs (167 atoms): 2,305 to 6,877 s each on 4 vCPUs (AMD EPYC, Intel Xeon).", "r²SCAN relaxation, 128 runs (167 atoms): 154 to 1,148 s each on 16 vCPUs (AMD EPYC, Intel Xeon).", "HSE06 single point, 4 runs (167 atoms): 559 to 958 s each on 16 vCPUs (AMD EPYC, Intel Xeon)."]}